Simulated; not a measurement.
{"formula": "Y2Al", "space_group": "Cmcm", "property": "optical response and colour of a metal", "method": {"name": "r²SCAN", "program": "dft", "known_error": "In our tests on 21 metals, its reflectance near 633 nm missed the measured one by 4 percentage points in the median, but by 19 to 28 in copper, TiN and AuAl₂, and in an earlier test by 38 in VN."}, "notes": ["The spectrum is that of independent particles, without local fields or spin–orbit coupling. The free electrons' damping isn't calculated, but taken as 0.1 eV. The transitions between bands are smeared by 0.1 eV, and their lifetimes, which would smooth peaks and dips, are left out.", "A reflectance is a flat surface's at normal incidence, and the colour is that of its mirror reflection in daylight. They and ε are means over polarisations. The film is free-standing and has that mean ε, and the sunlight is AM1.5G. The sphere is far smaller than the wavelength, and a value for a range is a mean over photon energy.", "The lowest plasmon is taken as the first energy at which ε₁ rises through zero with an ε₂ under 2, or under 5 if that zero is sharp. The strongest peak of energy loss can lie far higher. Over 8 eV ε₁ often grazes zero, so the plasmon can be many eV wide, and another zero could have counted. Its energy hasn't been tested against measurement."], "caution": "The crystal's structure or ground state is in some doubt; see the notes after the results.", "values": {"unscreened_plasma_energy_of_free_electrons_eV": 3.32, "least_unscreened_plasma_energy_over_polarisations_eV": 2.51, "polarisation_of_plasmon_and_onset": "along c", "lowest_plasmon_eV": 12.65, "interband_onset_eV": null, "reflectance_percent": {"450 nm": 56, "550 nm": 58, "633 nm": 55, "650 nm": 54}, "permittivity_at_633_nm": {"ε1": 3.1, "ε2": 24}, "interband_ε2": {"0.5 eV": 27, "0.75 eV": 35, "1 eV": 26, "1.25 eV": 24, "1.5 eV": 23, "2 eV": 24, "3 eV": 14, "5 eV": 4.7}, "colour_CIELAB": {"L*": 81, "a*": -3, "b*": 1, "C*": 3}, "sunlight_absorbed_by_an_opaque_piece_percent": 44, "daylight_through_a_10_nm_film_percent": 19, "width_of_hyperbolic_range_eV": 0.0, "absorption_of_a_small_sphere_in_water_um2_per_um3": {"400 to 700 nm": 15, "700 to 1350 nm": 5.1}, "mean_interband_ε2_from_800_to_2500_nm": 28}, "structure": {"cell": {"a": 3.754, "b": 16.453, "c": 5.173}, "sites": [["Y", "4c", 0, 0.0778, 0.25], ["Y", "4c", 0, 0.7748, 0.25], ["Al", "4c", 0, 0.4233, 0.25]], "relaxed_in": "r²SCAN", "starting_structure": "a calculated one from the Alexandria database"}, "ground_state": {"method": "r²SCAN", "program": "dft", "energy_above_hull_meV_per_atom": 47, "magnetic_order": "none"}, "notes_on_the_results": {"notes": ["The free electrons' plasma energy is 3.32 eV (3.5 along a, 2.5 along b and 3.8 along c). The plasmon is given for light polarised along c, where the crystal conducts best. That polarisation's ε₁ first rises through zero at 0.70 eV, but with an ε₂ of 25 that is too damped to count as a plasmon. The lowest zero that is sharp, or has little loss, is the plasmon at 12.65 eV.", "Up to 8 eV, the mean ε₂ of the transitions between bands has a local peak of 35 at 0.8 eV. For light polarised along c, the ε₂ of the transitions between bands is already over 1 at 0.3 eV, the lowest energy that is looked at, so no onset is given. A clear window, in which it stays under 1 just above the plasmon, is looked for only where the plasmon lies under 5 eV.", "The absorption of a small sphere of it in water has no strong, clear peak between 0.5 and 5 eV, but rises to 104 μm² per μm³ by 5 eV. The sphere's plasmon needs ε₁ near −3.5 and a small ε₂.", "From 0.36 eV to 0.69 eV, ε₁ is negative for one polarisation and positive for another, and that is the widest of several such stretches. But to count as hyperbolic it has to be larger in size than ε₂ in both, and no such range is 0.05 eV wide. Within that stretch it comes nearest at 0.51 eV, where ε is −1.8 + 32i along a, 23 + 42i along b and −26 + 32i along c.", "The remaining notes are on the crystal's structure and ground state.", "The crystal lies 47 meV per atom above another structure of this formula, one from the Materials Project in space group Pnma."]}, "run_times": {"this_property": ["r²SCAN single point with independent-particle optics (6 atoms, 450 k-points, 225-point k-mesh for the optics, 91 bands, k·p interpolation between the k-points): 2.2 min on 4 vCPUs (Intel Xeon)."]}}